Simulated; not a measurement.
{"subject": "A step of wet etching: the Si–N bond of Si(NH₂)–NH at a corner of the cage Si₄(NH)₆, whose other corners bear H, attacked in water by water, with 3 further water molecules", "context": "The cluster is a free molecule that stands for one site of silicon nitride, with no lattice to hold it. The etchant is met in rinses and every aqueous bath. Clusters and etchants are crossed systematically, so this needn't be a workable etch, and one step's rate isn't a film's etch rate.", "cluster_smiles": "N[Si:1]12N[SiH]3N[SiH](N[SiH](N3)[NH:2]1)N2", "etchant_smiles": "[OH2:3]", "numbered_atoms": "1 is the centre, 2 leaves it, and 3 or an atom like it attacks. Protons on N, O, S and halogens are free to move, so the names are of the starting forms.", "total_charge": 0, "method": {"search": "A learned potential (OrbMol-v2), with a correction for the solvent that we fitted to DFT, searched at random for the complexes, intermediates and saddles, with protons passing directly or by way of the other molecules. It kept only paths on which the named etchant breaks the named bond, though a water may bind the centre too, and which leave the cluster's other bonds whole. So an attack by another of the molecules, on another bond or on a capping group may be faster. Most of that search ran on a quicker network that we taught to copy the potential, which then refined the lowest. All structures are closed shells, so no path by way of radicals, or of the solid's own electrons and holes, was searched.", "structures_and_vibrations": "B3LYP-D4 in PySCF, in a C-PCM continuum of water with SMD's radii (but at least 2 Å for metals), then converged the lowest candidates, followed each saddle downhill to both its ends by relaxations in short steps, and gave the vibrations, by differences of its forces. Its basis is def2-SVP on H to F, and def2-TZVP on heavier atoms without the main groups' f functions, with diffuse functions on N, chalcogens and halogens. Every structure, vibration and energy here is from DFT or beyond. ", "energies": "Final energies are single points by PySCF, in the def2-TZVPD basis with density fitting, in SMD's continuum of water at 25 °C, with SMD18's radii for Br and I and at least 2 Å for each metal. Elements past Kr have def2's scalar-relativistic core potentials, and there is no other relativity, no spin–orbit coupling and no counterpoise correction. The second continuum is C-PCM, with 1.2 times the van der Waals radii (1.32 Å for H, and at least 2.4 Å for metals) and no surface tensions. The values in a vacuum are on the same structures. There most ions with two or more negative charges don't bind their last electrons, which only the basis holds in. CCSD(T) is a composite estimate of its basis limit in a vacuum, with ωB97M-V's solvation energy added: Hartree–Fock in quadruple zeta, MP2's correlation extrapolated from triple and quadruple zeta (both by PySCF), and Psi4's DLPNO-CCSD(T) less its local MP2 in triple zeta, with its normal cut-offs, but for a tight one on pairs and looser ones on triples. The bases are jun-cc-pV(n+d)Z for H, B to F and Al to Cl, cc-pwCVnZ for the d block, and aug-cc-pwCVnZ less its highest diffuse shell for the heavier p block, with core potentials from Cu on. The d block's outer cores and the heavier p block's d shells are correlated, and other cores are frozen. On 14 small reactions of ours, the local approximation was 0.014 eV (0.6% of their mean size) from canonical CCSD(T) on average, and at most 0.04 eV (3%), and bound every complex a little too weakly.", "charges_and_bond_orders": "Charges, Wiberg's bond orders (both in intrinsic atomic orbitals) and frontier levels are ωB97M-V's in SMD. Atoms are numbered by their lines in that point's own structure, and angles are in degrees.", "free_energies": "A free energy adds to each method's energy the zero-point and thermal terms of a rigid rotor and harmonic oscillator, with Grimme's free-rotor entropy for soft modes, at 1 mol/L. Each state is the lowest arrangement that was found for it, with no symmetry number or entropy of conformers, so values are for one bond. Changes of conformer and of hydrogen bonds, the moves of protons away from an intermediate's centre or within the reactants' and products' complexes, and a metal's uptake of water are all taken to be fast.", "barriers_and_rates": "The barrier is the largest rise in free energy along the path, from the separate reactants, their complex, or any intermediate that is reached before that rise's top. B3LYP-D4, with estimated thermal terms, judges which minima off the path are so reached. But where such a minimum seemed deep enough to raise the barrier, and its way in lay within about 30 kJ/mol of that top, ωB97M-V at 25 °C settles it for all methods. Every method's barrier is along the path that is lowest by ωB97M-V, which needn't be its own lowest. Rates are Eyring's, with no tunnelling or recrossing. The continuum is that of pure water at 25 °C at every temperature, which is a rough stand-in for a hot or concentrated bath, and its own entropy is counted in the energy. Bringing molecules together costs a gas's entropy here, so a barrier from the separate reactants probably grows too fast with temperature, by roughly 15 kJ/mol in 100 K, and these rates give no reliable activation energy."}, "known_errors": "These calculations missed their check against measurements, in every method. On 31 measured rates of molecules in water, ωB97M-V's barriers are 13 kJ/mol (17%) off on average, which is over a hundredfold in rate. It orders 49 of 53 clearly different pairs of molecules' rates rightly, but its differences are about as far off as the measured ones are large. Against 19 etch rates of Si, Ge and their compounds, each taken as one site's barrier, it's 27 kJ/mol (30%) off, and orders only 16 of 21 clear pairs rightly, so it doesn't predict selectivities. Its 22 activation energies are 30 kJ/mol (51%) too low on average. No molecule tested an oxidation, fluoride's attack on Si, or any bond of Si or Ge but Si–O, and nothing tested HfO₂, ZrO₂, a low-k film or any III–V compound but AlN. For Si–N bonds, ωB97M-V's barriers are 38 kJ/mol (40%) too low on average against six etch rates of silicon nitride, and they wrongly make it faster than silica in dilute HF. In our own tests, three new searches in place of the one, with an earlier and less thorough way of following them up, moved 102 barriers by 4 kJ/mol (6%) on average, 13 of them by over 10, and by at most 26. Converging and vibrating the structures again in a triple-zeta basis on every atom moved 21 smaller cases' barriers by 1.2 kJ/mol (1.4%) on average, and by at most 4. The forces leave out the grid's response. Adding it, on a finer grid, moved 34 structures' free energies by 0.3 kJ/mol on average (0.4% of a typical barrier), and by at most 3.", "separate_reactants": {"about": "The zero of every level is the cluster alone at 1 mol/L, and the etchant together with its waters at 13.8 mol/L, which is pure water's 55.3 shared among such clusters, each in the continuum.", "cluster": {"centre": "Si2", "centre's_charge": 1.72, "centre's_neighbours": [{"atoms": "Si2–N10", "group": "NH(Si), which leaves", "length_ang": 1.747, "bond_order": 0.74, "charge": -1.2, "hydrogen_bonds_accepted": 0}, {"atoms": "Si2–N1", "group": "NH₂", "length_ang": 1.701, "bond_order": 0.87, "charge": -1.03, "hydrogen_bonds_accepted": 0, "angle_from_the_leaving_atom": 111}, {"atoms": "Si2–N3", "group": "NH(Si)", "length_ang": 1.753, "bond_order": 0.73, "charge": -1.2, "hydrogen_bonds_accepted": 0, "angle_from_the_leaving_atom": 109}, {"atoms": "Si2–N11", "group": "NH(Si)", "length_ang": 1.746, "bond_order": 0.74, "charge": -1.21, "hydrogen_bonds_accepted": 0, "angle_from_the_leaving_atom": 104}], "highest_filled_eV": -9.176, "lowest_empty_eV": 0.731}, "etchant_with_its_waters": {"molecules": "4 H₂O", "highest_filled_eV": -11.552}}, "mechanism": "associative: the centre takes a new group, and the bond breaks afterwards", "lowest_path_found": [{"point": "the reactants' complex", "molecules": "Si₄H₁₁N₇ + 4 H₂O", "free_energy_at_25_C_kJ_per_mol": {"ωB97M-V": 7.8, "PBE0-D3(BJ)": -3.2, "r²SCAN-D4": 2.2, "LC-ωPBE-D3(BJ)": -1.9, "ωB97M-V in C-PCM": 20.7}, "energy_without_thermal_terms_by_ωB97M-V_kJ_per_mol": -43.0, "centre": "Si2", "centre's_charge": 1.72, "centre's_neighbours": [{"atoms": "Si2–N10", "group": "NH(Si), which leaves", "length_ang": 1.753, "bond_order": 0.72, "charge": -1.17, "hydrogen_bonds_accepted": 1}, {"atoms": "Si2–N1", "group": "NH₂", "length_ang": 1.692, "bond_order": 0.89, "charge": -1.03, "hydrogen_bonds_accepted": 0, "angle_from_the_leaving_atom": 109}, {"atoms": "Si2–N3", "group": "NH(Si)", "length_ang": 1.748, "bond_order": 0.72, "charge": -1.18, "hydrogen_bonds_accepted": 1, "angle_from_the_leaving_atom": 104}, {"atoms": "Si2–N11", "group": "NH(Si)", "length_ang": 1.751, "bond_order": 0.74, "charge": -1.17, "hydrogen_bonds_accepted": 1, "angle_from_the_leaving_atom": 109}]}, {"point": "saddle 1", "what": "Between the two ends of its descents, Si2–O14 forms and H25 moves from O14 to N10.", "unstable_mode_per_cm": "140i", "that_mode_mostly_changes": ["Si2–O14"], "free_energy_at_25_C_kJ_per_mol": {"ωB97M-V": 78.0, "PBE0-D3(BJ)": 73.3, "r²SCAN-D4": 68.4, "LC-ωPBE-D3(BJ)": 72.8, "ωB97M-V in C-PCM": 86.9}, "energy_without_thermal_terms_by_ωB97M-V_kJ_per_mol": 26.0, "centre": "Si2", "centre's_charge": 1.71, "centre's_neighbours": [{"atoms": "Si2–N10", "group": "NH₂(Si), which leaves", "length_ang": 1.868, "bond_order": 0.53, "charge": -0.95, "hydrogen_bonds_accepted": 0}, {"atoms": "Si2–N1", "group": "NH₂", "length_ang": 1.686, "bond_order": 0.91, "charge": -1.01, "hydrogen_bonds_accepted": 0, "angle_from_the_leaving_atom": 118}, {"atoms": "Si2–N3", "group": "NH(Si)", "length_ang": 1.729, "bond_order": 0.77, "charge": -1.18, "hydrogen_bonds_accepted": 0, "angle_from_the_leaving_atom": 104}, {"atoms": "Si2–N11", "group": "NH(Si)", "length_ang": 1.748, "bond_order": 0.74, "charge": -1.2, "hydrogen_bonds_accepted": 0, "angle_from_the_leaving_atom": 99}, {"atoms": "Si2–O14", "group": "OH", "length_ang": 2.575, "bond_order": 0.15, "charge": -0.95, "hydrogen_bonds_accepted": 2, "angle_from_the_leaving_atom": 73}]}, {"point": "intermediate 1", "what": "an adduct", "molecules": "Si₄H₁₃N₇O + 3 H₂O", "free_energy_at_25_C_kJ_per_mol": {"ωB97M-V": 34.9, "PBE0-D3(BJ)": 28.9, "r²SCAN-D4": 25.8, "LC-ωPBE-D3(BJ)": 26.3, "ωB97M-V in C-PCM": 50.2}, "energy_without_thermal_terms_by_ωB97M-V_kJ_per_mol": -26.1, "centre": "Si2", "centre's_charge": 1.69, "centre's_neighbours": [{"atoms": "Si2–N10", "group": "NH₂(Si), which leaves", "length_ang": 1.984, "bond_order": 0.45, "charge": -0.94, "hydrogen_bonds_accepted": 0}, {"atoms": "Si2–N1", "group": "NH₂", "length_ang": 1.721, "bond_order": 0.87, "charge": -1.01, "hydrogen_bonds_accepted": 0, "angle_from_the_leaving_atom": 120}, {"atoms": "Si2–N3", "group": "NH(Si)", "length_ang": 1.774, "bond_order": 0.7, "charge": -1.17, "hydrogen_bonds_accepted": 1, "angle_from_the_leaving_atom": 110}, {"atoms": "Si2–N11", "group": "NH(Si)", "length_ang": 1.867, "bond_order": 0.58, "charge": -1.16, "hydrogen_bonds_accepted": 1, "angle_from_the_leaving_atom": 88}, {"atoms": "Si2–O13", "group": "OH", "length_ang": 1.788, "bond_order": 0.55, "charge": -0.9, "hydrogen_bonds_accepted": 1, "angle_from_the_leaving_atom": 86}]}, {"point": "saddle 2", "what": "Between the two ends of its descents, Si2–N10 breaks.", "unstable_mode_per_cm": "171i", "that_mode_mostly_changes": ["Si2–N10"], "free_energy_at_25_C_kJ_per_mol": {"ωB97M-V": 42.3, "PBE0-D3(BJ)": 39.0, "r²SCAN-D4": 33.9, "LC-ωPBE-D3(BJ)": 38.1, "ωB97M-V in C-PCM": 55.4}, "energy_without_thermal_terms_by_ωB97M-V_kJ_per_mol": -16.2, "centre": "Si2", "centre's_charge": 1.7, "centre's_neighbours": [{"atoms": "Si2–N10", "group": "NH₂(Si), which leaves", "length_ang": 2.32, "bond_order": 0.27, "charge": -0.97, "hydrogen_bonds_accepted": 0}, {"atoms": "Si2–N1", "group": "NH₂", "length_ang": 1.723, "bond_order": 0.86, "charge": -1.01, "hydrogen_bonds_accepted": 0, "angle_from_the_leaving_atom": 133}, {"atoms": "Si2–N3", "group": "NH(Si)", "length_ang": 1.758, "bond_order": 0.72, "charge": -1.18, "hydrogen_bonds_accepted": 1, "angle_from_the_leaving_atom": 103}, {"atoms": "Si2–N11", "group": "NH(Si)", "length_ang": 1.81, "bond_order": 0.67, "charge": -1.16, "hydrogen_bonds_accepted": 1, "angle_from_the_leaving_atom": 83}, {"atoms": "Si2–O13", "group": "OH", "length_ang": 1.738, "bond_order": 0.62, "charge": -0.88, "hydrogen_bonds_accepted": 1, "angle_from_the_leaving_atom": 79}]}, {"point": "the products' complex", "molecules": "Si₄H₁₃N₇O + 3 H₂O", "free_energy_at_25_C_kJ_per_mol": {"ωB97M-V": -87.0, "PBE0-D3(BJ)": -92.7, "r²SCAN-D4": -100.2, "LC-ωPBE-D3(BJ)": -88.1, "ωB97M-V in C-PCM": -84.9}, "energy_without_thermal_terms_by_ωB97M-V_kJ_per_mol": -128.9, "centre": "Si2", "centre's_charge": 1.79, "centre's_neighbours": [{"atoms": "Si2–N10", "group": "NH₂(Si), which leaves", "length_ang": 4.887, "bond_order": 0, "charge": -1.01, "hydrogen_bonds_accepted": 1}, {"atoms": "Si2–N1", "group": "NH₂", "length_ang": 1.729, "bond_order": 0.77, "charge": -1.02, "hydrogen_bonds_accepted": 1}, {"atoms": "Si2–N3", "group": "NH(Si)", "length_ang": 1.715, "bond_order": 0.78, "charge": -1.2, "hydrogen_bonds_accepted": 0}, {"atoms": "Si2–N11", "group": "NH(Si)", "length_ang": 1.724, "bond_order": 0.78, "charge": -1.2, "hydrogen_bonds_accepted": 0}, {"atoms": "Si2–O15", "group": "OH", "length_ang": 1.657, "bond_order": 0.73, "charge": -0.9, "hydrogen_bonds_accepted": 1}], "imaginary_modes_counted_as_real_per_cm": ["2i"]}], "barrier": {"at_25_C_kJ_per_mol": {"ωB97M-V": 78.0, "PBE0-D3(BJ)": 76.5, "r²SCAN-D4": 68.4, "LC-ωPBE-D3(BJ)": 74.7, "ωB97M-V in C-PCM": 86.9}, "range_over_the_methods_kJ_per_mol": 18.5, "that_range_as_percent_of_ωB97M-V's_barrier": 24, "by_ωB97M-V_it_runs": "from the separate reactants to saddle 1", "its_parts_by_ωB97M-V_kJ_per_mol": {"energy_in_a_vacuum": 39.4, "the_continuum": -13.4, "zero_point_energy": 5.9, "thermal_enthalpy": -0.6, "minus_T_times_entropy": 46.7}, "the_same_rise_by_the_structures'_B3LYP-D4_kJ_per_mol": 67.6}, "rates": [{"celsius": 25, "barrier_by_ωB97M-V_kJ_per_mol": 78.0, "log10_of_the_rate_per_second_in_pure_water": {"ωB97M-V": -0.9, "PBE0-D3(BJ)": -0.6, "r²SCAN-D4": 0.8, "LC-ωPBE-D3(BJ)": -0.3, "ωB97M-V in C-PCM": -2.4}}, {"celsius": 80, "barrier_by_ωB97M-V_kJ_per_mol": 87.3, "log10_of_the_rate_per_second_in_pure_water": {"ωB97M-V": 0.0, "PBE0-D3(BJ)": 0.6, "r²SCAN-D4": 1.4, "LC-ωPBE-D3(BJ)": 0.7, "ωB97M-V in C-PCM": -1.4}}, {"celsius": 160, "barrier_by_ωB97M-V_kJ_per_mol": 100.9, "log10_of_the_rate_per_second_in_pure_water": {"ωB97M-V": 0.8, "PBE0-D3(BJ)": 1.3, "r²SCAN-D4": 1.9, "LC-ωPBE-D3(BJ)": 1.4, "ωB97M-V in C-PCM": -0.3}}], "another_path": {"mechanism": "direct: no adduct of the new group was found to lie on the path", "points": ["the reactants' complex", {"point": "saddle 3", "what": "Between the two ends of its descents, Si2–O14 forms, Si2–N10 breaks and H30 moves from O14 to O13.", "unstable_mode_per_cm": "108i", "that_mode_mostly_changes": ["Si2–O14"], "free_energy_at_25_C_kJ_per_mol": {"ωB97M-V": 85.4, "PBE0-D3(BJ)": 79.8, "r²SCAN-D4": 74.6, "LC-ωPBE-D3(BJ)": 80.1, "ωB97M-V in C-PCM": 93.1}, "energy_without_thermal_terms_by_ωB97M-V_kJ_per_mol": 34.3, "centre": "Si2", "centre's_charge": 1.72, "centre's_neighbours": [{"atoms": "Si2–N10", "group": "NH₂(Si), which leaves", "length_ang": 1.927, "bond_order": 0.5, "charge": -0.95, "hydrogen_bonds_accepted": 0}, {"atoms": "Si2–N1", "group": "NH₂", "length_ang": 1.686, "bond_order": 0.91, "charge": -1.02, "hydrogen_bonds_accepted": 0, "angle_from_the_leaving_atom": 98}, {"atoms": "Si2–N3", "group": "NH(Si)", "length_ang": 1.724, "bond_order": 0.76, "charge": -1.2, "hydrogen_bonds_accepted": 0, "angle_from_the_leaving_atom": 99}, {"atoms": "Si2–N11", "group": "NH(Si)", "length_ang": 1.714, "bond_order": 0.79, "charge": -1.21, "hydrogen_bonds_accepted": 0, "angle_from_the_leaving_atom": 98}, {"atoms": "Si2–O14", "group": "OH₂", "length_ang": 2.575, "bond_order": 0.13, "charge": -0.82, "hydrogen_bonds_accepted": 0, "angle_from_the_leaving_atom": 177}]}, "the products' complex"], "barrier_at_25_C_kJ_per_mol": {"ωB97M-V": 85.4, "PBE0-D3(BJ)": 83.0, "r²SCAN-D4": 74.6, "LC-ωPBE-D3(BJ)": 82.1, "ωB97M-V in C-PCM": 93.1}}, "net_reaction": {"about": "That bond's reaction with the neutral reagent, between separate molecules in the continuum with no explicit water, each at 1 mol/L but for water, which is pure. Against eight measured equilibria, ωB97M-V's net reactions are 28 kJ/mol (109%) too favourable for the four in which HF replaces a borate's OH, and 6 (47%) off on average for the rest.", "smiles": "N[Si]12N[SiH]3N[SiH](N[SiH](N3)N1)N2 + O >> N[SiH]1N[SiH]2N[SiH](N1)N[Si](N)(O)N2", "free_energy_at_25_C_kJ_per_mol": {"ωB97M-V": -81.3, "PBE0-D3(BJ)": -84.1, "r²SCAN-D4": -91.8, "LC-ωPBE-D3(BJ)": -79.4, "CCSD(T)": -81.8, "ωB97M-V in C-PCM": -83.7}, "energy_without_thermal_terms_by_ωB97M-V_kJ_per_mol": -112.5}, "other_saddles_or_held_points": {"about": "These are the structures' own B3LYP-D4 energies, with no thermal terms, above the reactants' complex. None is on the paths above.", "list": [{"between": ["the reactants' complex", "an adduct"], "is_a_saddle": true, "energy_kJ_per_mol": 81.7, "changing_bonds_ang": ["Si–O 2.56", "O–H 1.93"]}]}, "starts_in_the_search": 9680, "series": ["SiR with three bridges to the cage Si₄(NH)₆, in which what changes is the group R on the centre", "Si(NH₂)–NH at a corner of the cage Si₄(NH)₆, whose other corners bear H with each etchant"], "structures_ang": {"the separate cluster": ["N 1.506 0.786 -2.602", "Si 0.681 0.281 -1.203", "N 1.225 1.241 0.159", "Si 0.375 0.942 1.651", "N 0.549 -0.749 2.038", "Si 0.028 -1.826 0.765", "N -1.650 -1.465 0.484", "Si -1.979 0.188 0.040", "N -1.327 1.165 1.329", "N -1.042 0.502 -1.391", "N 0.853 -1.385 -0.711", "H 1.248 0.408 -3.512", "H 2.505 0.980 -2.561", "H 1.333 2.236 -0.056", "H 0.850 1.814 2.743", "H 1.448 -1.011 2.452", "H 0.277 -3.238 1.115", "H -2.102 -2.154 -0.122", "H -3.419 0.436 -0.168", "H -1.909 1.176 2.172", "H -1.276 1.379 -1.864", "H 1.824 -1.706 -0.758"], "the reactants' complex": ["N 0.712 -1.544 -2.356", "Si 0.299 -0.446 -1.137", "N 0.336 -1.005 0.519", "Si -0.103 0.157 1.744", "N 0.953 1.515 1.519", "Si 0.924 2.237 -0.064", "N -0.727 2.656 -0.420", "Si -1.878 1.351 -0.282", "N -1.731 0.657 1.328", "N -1.352 0.093 -1.373", "N 1.365 0.942 -1.167", "O -3.457 -1.591 1.691", "O -2.992 -2.272 -1.001", "O 3.077 -1.776 1.103", "O 4.064 0.216 -0.626", "H 0.053 -2.261 -2.653", "H 3.550 -1.111 0.557", "H -0.151 -1.902 0.618", "H -0.030 -0.403 3.104", "H 1.884 1.405 1.931", "H 1.836 3.387 -0.177", "H -1.038 3.557 -0.050", "H -3.249 1.817 -0.543", "H -2.153 1.267 2.037", "H -1.558 0.333 -2.348", "H 1.495 1.275 -2.128", "H 1.674 -1.856 -2.470", "H -2.850 -0.814 1.583", "H -3.213 -2.174 -0.049", "H -2.446 -1.471 -1.179", "H 2.130 -1.560 0.935", "H -3.022 -2.155 2.349", "H 3.131 0.496 -0.813", "H 4.468 0.978 -0.184"], "saddle 1": ["N 2.578 -0.582 -0.162", "Si 0.969 -0.305 -0.583", "N 0.484 0.950 -1.669", "Si -1.139 0.945 -2.270", "N -1.399 -0.597 -3.023", "Si -1.117 -1.973 -1.995", "N -2.194 -1.796 -0.625", "Si -2.059 -0.319 0.236", "N -2.156 1.038 -0.823", "N -0.308 -0.263 0.779", "N 0.482 -1.790 -1.366", "O -0.709 3.231 0.701", "O 0.800 -1.782 2.958", "O 1.491 1.750 0.878", "O 2.148 0.581 3.075", "H 2.977 -1.514 -0.243", "H 3.112 0.044 0.429", "H 0.764 1.871 -1.327", "H -1.452 2.076 -3.159", "H -2.253 -0.640 -3.587", "H -1.322 -3.258 -2.685", "H -2.335 -2.634 -0.054", "H -2.922 -0.234 1.421", "H -3.109 1.379 -0.976", "H -0.113 0.610 1.286", "H 1.219 -2.182 -1.956", "H -1.291 2.618 0.209", "H 0.157 2.720 0.777", "H 1.431 -2.459 2.674", "H -0.089 -1.017 1.465", "H 1.340 -0.953 3.059", "H 2.250 2.243 0.537", "H 1.863 1.149 3.805", "H 1.905 1.093 2.213"], "intermediate 1": ["N 1.964 0.150 -1.909", "Si 0.479 -0.006 -1.053", "N -0.513 1.231 -0.257", "Si -1.464 0.837 1.146", "N -0.366 0.434 2.424", "Si 0.702 -0.877 2.018", "N -0.303 -2.282 1.754", "Si -1.475 -2.067 0.520", "N -2.363 -0.632 0.822", "N -0.442 -1.762 -0.959", "N 1.405 -0.495 0.492", "O 1.231 3.366 0.525", "O -0.448 0.266 -2.557", "O 3.289 1.517 1.025", "O -3.135 -0.025 -2.651", "H 2.020 0.452 -2.876", "H 2.873 0.107 -1.460", "H -1.077 1.712 -0.961", "H -2.379 1.945 1.471", "H 0.093 1.247 2.842", "H 1.691 -1.126 3.085", "H -0.644 -2.757 2.593", "H -2.336 -3.230 0.258", "H -3.225 -0.500 0.287", "H -1.010 -1.858 -1.808", "H 2.092 -1.210 0.233", "H 0.603 2.655 0.246", "H -3.483 0.417 -1.864", "H -0.087 -0.176 -3.338", "H 2.036 2.855 0.761", "H 2.613 0.798 0.850", "H 3.533 1.410 1.956", "H -2.150 0.098 -2.593", "H 0.276 -2.495 -1.021"], "saddle 2": ["N 2.023 0.483 -1.874", "Si 0.544 0.078 -1.088", "N -0.526 1.240 -0.317", "Si -1.443 0.854 1.114", "N -0.279 0.453 2.336", "Si 0.715 -0.913 1.928", "N -0.340 -2.285 1.764", "Si -1.581 -2.084 0.585", "N -2.391 -0.589 0.877", "N -0.655 -1.901 -0.919", "N 1.394 -0.571 0.373", "O 1.239 3.351 0.595", "O -0.335 0.092 -2.586", "O 3.289 1.472 1.105", "O -3.053 0.065 -2.778", "H 2.063 0.854 -2.819", "H 2.915 0.541 -1.396", "H -1.094 1.715 -1.023", "H -2.316 1.990 1.465", "H 0.245 1.266 2.670", "H 1.756 -1.157 2.946", "H -0.648 -2.706 2.644", "H -2.539 -3.205 0.539", "H -3.317 -0.459 0.465", "H -1.244 -1.885 -1.754", "H 2.080 -1.275 0.086", "H 0.610 2.671 0.256", "H -3.371 -0.047 -1.870", "H 0.101 -0.348 -3.329", "H 2.023 2.816 0.843", "H 2.651 0.746 0.872", "H 3.524 1.315 2.032", "H -2.067 0.076 -2.694", "H 0.028 -2.652 -1.050"], "the products' complex": ["N -2.021 2.296 1.190", "Si -0.950 1.185 0.411", "N -1.148 -0.340 1.171", "Si -1.243 -1.870 0.377", "N -2.205 -1.598 -1.038", "Si -1.466 -0.531 -2.186", "N -0.046 -1.340 -2.762", "Si 0.986 -2.306 -1.778", "N 0.291 -2.439 -0.204", "N 2.561 -1.563 -1.589", "N -1.127 0.903 -1.281", "O 1.466 1.904 3.239", "O 2.460 1.142 -1.003", "O -1.268 2.229 3.974", "O 0.519 1.914 0.655", "H -3.012 2.058 1.168", "H -1.915 3.283 0.952", "H -1.199 -0.338 2.189", "H -1.833 -2.850 1.312", "H -2.569 -2.453 -1.465", "H -2.314 -0.228 -3.358", "H 0.226 -1.215 -3.738", "H 1.165 -3.633 -2.426", "H 0.953 -2.733 0.518", "H 3.129 -1.965 -0.838", "H -0.751 1.663 -1.852", "H 3.345 1.358 -0.672", "H 1.183 1.893 2.292", "H 1.790 1.007 3.410", "H 2.485 0.157 -1.196", "H -1.590 2.269 3.040", "H -0.301 2.105 3.867", "H 3.139 -1.577 -2.435", "H 1.259 1.614 0.056"], "saddle 3": ["N 1.368 -1.020 -2.474", "Si 0.892 -0.213 -1.072", "N 0.330 1.412 -1.202", "Si 0.267 2.405 0.211", "N -0.599 1.447 1.385", "Si 0.075 -0.124 1.774", "N 1.702 0.209 2.325", "Si 2.680 1.111 1.247", "N 1.888 2.576 0.856", "N 2.639 0.117 -0.327", "N 0.203 -0.988 0.293", "O -3.775 -1.694 0.697", "O -1.853 -2.799 -0.561", "O -1.391 -0.773 -2.124", "O -2.979 0.785 -0.220", "H 0.692 -1.421 -3.115", "H 2.308 -1.388 -2.595", "H 0.540 1.887 -2.081", "H -0.334 3.723 -0.045", "H -0.846 1.990 2.218", "H -0.715 -0.841 2.787", "H 2.175 -0.562 2.804", "H 4.089 1.245 1.639", "H 2.471 3.320 0.465", "H 3.104 -0.787 -0.172", "H -0.516 -1.705 0.081", "H -3.597 -1.799 1.643", "H -3.019 -2.212 0.214", "H -1.949 -3.715 -0.856", "H -1.609 -1.633 -1.635", "H -1.912 -0.108 -1.630", "H 3.203 0.593 -1.045", "H -2.227 1.032 0.363", "H -3.307 -0.069 0.153"]}, "run_times": ["search by a learned potential (OrbMol-v2) plus a model of solvation (34 atoms): 649 s on 32 vCPUs (Intel Xeon).", "convergence of saddles, with the descents to their ends, by B3LYP-D4 in C-PCM water, in PySCF, 4 runs (34 atoms): 1,062 to 1,689 s each on 16 vCPUs (AMD EPYC, Intel Xeon).", "relaxation of the lowest candidates by B3LYP-D4 in C-PCM water, in PySCF, 3 runs (34 atoms): 683 to 952 s each on 16 vCPUs (AMD EPYC, Intel Xeon).", "vibrations by B3LYP-D4 in C-PCM water, in PySCF, 6 runs (34 atoms): 1,065 to 1,679 s each on 32 vCPUs (AMD EPYC, Intel Xeon).", "def2-TZVPD single points in PySCF, in four functionals in SMD water, and in ωB97M-V also in C-PCM and a vacuum, 7 runs (34 atoms): 783 to 1,189 s each on 8 vCPUs (AMD EPYC, Intel Xeon).", "search by a learned potential (OrbMol-v2) plus a model of solvation, 3 runs (12 to 25 atoms): 84 to 515 s each on 16 vCPUs (AMD EPYC).", "relaxation of the lowest candidates by B3LYP-D4 in C-PCM water, in PySCF, 2 runs (22 to 25 atoms): 263 to 384 s each on 8 vCPUs (AMD EPYC).", "vibrations by B3LYP-D4 in C-PCM water, in PySCF, 2 runs (22 to 25 atoms): 572 to 1,390 s each on 16 vCPUs (AMD EPYC, Intel Xeon).", "relaxation of the lowest candidates by B3LYP-D4 in C-PCM water, in PySCF, 2 runs (3 to 12 atoms): 17 to 133 s each on 4 vCPUs (AMD EPYC).", "vibrations by B3LYP-D4 in C-PCM water, in PySCF, 2 runs (3 to 12 atoms): 7 to 235 s each on 4 vCPUs (AMD EPYC, Intel Xeon).", "search by a learned potential (OrbMol-v2) plus a model of solvation (3 atoms): 10 s on 4 vCPUs (AMD EPYC).", "def2-TZVPD single points in PySCF, in four functionals in SMD water, and in ωB97M-V also in C-PCM and a vacuum, 4 runs (3 to 25 atoms): 18 to 1,050 s each on 4 vCPUs (AMD EPYC)."]}